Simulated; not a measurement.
{"formula": "SrCuCrSe3", "space_group": "Cmcm", "property": "magnetocrystalline anisotropy and orbital moments", "method": {"name": "r²SCAN with spin–orbit coupling, in the projected form, by second variation, summed by tetrahedra, without the spins' canting", "program": "dft", "known_error": "On 20 ferromagnetic metals in our tests, given their measured structures and orders, it had the measured easy direction for 16 and the anisotropy constant within a factor of two for 10, but another order can reverse its sign. r²SCAN has no unique form for spins that can tilt. On 60 random magnets with small cells, in the DFT code but with smearing, older PAW data and coarser k-meshes, the spin–orbit part in its multicollinear form, which we trust less, differed from the projected form's by a median of 21%, and had the other sign for 6."}, "notes": ["These values belong to the calculated collinear order, which may well not be the real one, and another order would have others.", "The anisotropy field is 2K/M, the magnetic hardness is √(K/μ₀M²), and the bound on the energy product is for a coercivity as large as that field.", "The anisotropy is for 0 K, and includes the dipolar energy. We haven't tested the orbital moments against measurements.", "An element's sites are numbered as they come in the structure.", "The remaining notes are on the crystal's structure and ground state.", "r²SCAN can give a metal moments that are too large, or that the real one lacks, and can choose the wrong order."], "caution": "The crystal's structure or ground state is in some doubt; see the notes after the results.", "structure": {"cell": {"a": 3.936, "b": 13.107, "c": 9.918}, "sites": [["Sr", "4c", 0, 0.2455, 0.25], ["Cu", "4c", 0, 0.5336, 0.25], ["Cr", "4a", 0, 0, 0], ["Se", "4c", 0, 0.9287, 0.25], ["Se", "8f", 0, 0.3706, 0.5445]], "relaxed_in": "r²SCAN", "starting_structure": "a calculated one from the Open Quantum Materials Database"}, "values": {"anisotropy_constant_MJ_per_m3": 0.1, "anisotropy_energy_meV_per_magnetic_atom": 0.08, "easy_axis": "b", "hard_axis": "c", "direction_is_clear_of_the_k_point_error": true, "anisotropy_field_T": 0.93, "magnetic_hardness_parameter": 1.3, "bound_on_the_energy_product_kJ_per_m3": 15, "spin_magnetisation_T": 0.27, "orbital_moments_μB": {"spins along b": {"Cu": 0.003, "Cr": 0.001, "Se1": 0.007, "Se2": 0.005}, "spins along a": {"Cu": 0.002, "Cr": -0.004, "Se1": 0.006, "Se2": 0.004}}}, "ground_state": {"method": "r²SCAN", "program": "dft", "energy_above_hull_meV_per_atom": 65, "magnetic_order": "ferromagnetic", "kind_of_order_is_decided_in_this_method": false}, "notes_on_the_results": {"notes": ["Spin–orbit coupling is added to the collinear state by second variation. In r²SCAN the spin moments within atomic spheres are Cr 3.07, Se1 −0.06, Se2 −0.07 μB.", "The easiest direction is b. Spins along a cost 0.080 meV per magnetic atom more, and along c, the hardest, 0.200. The barrier between the first two is K = 0.101 MJ/m³, to within about 0.003 from the k-points and how they are summed.", "In meV per magnetic atom, the energy along a less that along b is made of +0.100 from spin–orbit coupling in second variation with smearing, +0.005 from removing the smearing and −0.024 from the dipolar fields between the atoms (without a sample's shape). Half the change in each element's spin–orbit energy is Sr +0.000, Cu +0.003, Cr −0.021, Se +0.113. That splits what two elements cause together equally between them, and would add up to the first part if second order were exact.", "Orbital moments are means over a site's atoms, projected on orthogonalised (Löwdin) atomic orbitals, in second variation, and positive where parallel to the atom's spin.", "The dipolar part is summed over the spin density of the run without spin–orbit coupling. It leaves out each atom's field on itself, taking an atom to be all the points that lie nearest to it. With touching spheres as the atoms, it would be −0.022 meV per magnetic atom, in place of −0.024.", "In its projected form, r²SCAN sees the spin density only along the direction that is being tested, so a tilt of the spins away from that direction has no exchange field. Symmetry lets the spins cant when they lie along some of these directions. The projected form leaves out the energy of that canting, which can exceed the whole anisotropy, and reverse its sign.", "The finest k-mesh has 1,536 points. The directions' energies are summed on it by tetrahedra, which have no smearing but converge more slowly with the k-mesh. The density, the spin and orbital moments and the elements' shares have a Gaussian smearing of 0.1 eV. The PAW data and the cutoff, of 528 eV, are the defaults of the DFT code.", "The remaining notes are on the crystal's structure and ground state.", "The magnetic order is undecided, since the lowest states are too close to rank with confidence.", "The ground state's bands, in r²SCAN, touch or overlap only slightly, and that functional can close a real gap."]}, "run_times": {"this_property": ["r²SCAN single point (12 atoms, 192 k-points, spin-polarised): 33 s on 8 vCPUs (Intel Xeon).", "NumPy and SciPy, dipolar sum over the spin density: 8 s on 8 vCPUs (Intel Xeon).", "r²SCAN single point with force-theorem magnetic anisotropy, continued from the converged state, 2 runs (12 atoms, 192 k-points, spin-polarised): 92 s and 4.5 min (1,536-point k-mesh for the non-self-consistent bands) on 8 vCPUs (Intel Xeon).", "Together these used 54 vCPU-minutes."]}}